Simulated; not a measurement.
{"formula": "La2O2Te", "space_group": "I4/mmm", "property": "point defect", "of": {"defect": "Te vacancy"}, "method": {"name": "r²SCAN supercell at one k-point, searched from several starting structures in PBEsol, corrected for its size, and set against HSE06's band edges", "program": "VASP 6.6.1, with our DFT code for the band edges and the permittivity, and pydefect 0.10.1 for the correction", "known_error": "Seven anion vacancies' levels were 0.6 eV from measured ones on average; formation energies were 0.5 eV off for Schottky and Frenkel pairs, nearly all in halides, and a like calculation of neutral oxygen vacancies was 0.8 eV off."}, "notes": ["Charges from +2 to 0 were calculated, in a supercell of 60 atoms whose images lie 11.7 Å apart. There, at one mean-value k-point, away from Γ, VASP relaxed six defect structures with PBEsol, and then, with r²SCAN, the best at each charge that the defect held. A relaxation stops, often at its first step in the second functional, once it is predicted to gain under 4 meV more in the first or 8 meV in the second, and that gain is counted. One that runs out of steps may have up to 50 meV left. The size correction (after Kumagai and Oba) uses a static permittivity of 16 to 24 by axis.", "The remaining notes are on the crystal's structure and ground state.", "The gap in r²SCAN is typically 20 to 30% too narrow, by our tests.", "With spin–orbit coupling a gap in r²SCAN is usually too narrow, so it needn't be nearer the real one than the gap without."], "caution": "Some of these results are doubtful; see the notes after them.", "values": {"host_band_gap_eV": 2.78, "stable_charges": [2, 1, 0], "further_charges_may_be_stable": true, "transition_levels": [{"charges": "+2/+1", "above_valence_band_eV": 1.62, "below_conduction_band_eV": 1.16}, {"charges": "+1/0", "above_valence_band_eV": 2.17, "below_conduction_band_eV": 0.61}], "formation_energy_with_fermi_level_at_valence_band_top_eV": {"+2": -3.73, "+1": -2.11, "0": 0.06}, "formation_energy_with_fermi_level_in_mid_gap_eV": -0.95, "growth_for_these_energies": {"favours_the_defect": "most", "chemical_potentials_from_elements_at_0_K_eV": {"Te": -4.24}, "in_equilibrium_with": ["elemental La", "solid La₂O₃ from the Materials Project"]}, "opposite_growth": {"chemical_potentials_from_elements_at_0_K_eV": {"Te": 0.0}, "in_equilibrium_with": ["elemental Te"], "adds_to_formation_energy_eV": 4.24}, "unpaired_electrons": {"+2": 0, "+1": 1, "0": 0}, "capture_of_a_carrier": {"charge_before": 1, "captures": "hole", "zero_phonon_line_eV": 1.62, "relaxation_energy_eV": 0.41, "mean_phonon_energy_meV": 31, "huang_rhys_factor": 13.3, "classical_barrier_to_nonradiative_capture_eV": 0.9, "emission_peak_if_radiative_eV": 1.21, "emission_width_at_300_K_eV": 0.36}}, "structure": {"cell": {"a": 4.131, "c": 13.159}, "sites": [["La", "4e", 0, 0, 0.3409], ["O", "4d", 0, 0.5, 0.25], ["Te", "2a", 0, 0, 0]], "relaxed_in": "r²SCAN", "starting_structure": "a measured one from the Crystallography Open Database"}, "ground_state": {"method": "r²SCAN", "program": "our DFT code", "energy_above_hull_meV_per_atom": 0, "magnetic_order": "none"}, "notes_on_the_results": {"notes": ["Aligned by the mean electrostatic potential, HSE06's valence-band top lies 0.24 eV below r²SCAN's, and its conduction-band bottom 0.06 eV above r²SCAN's, whose gap is 2.47 eV with the supercell's settings. These values leave out spin–orbit coupling, which narrows the ground state's gap by 0.19 eV. Unless it is said below, a deep level stays put while those edges move, so its depth changes by that edge's shift.", "At a charge of +2, its 8 nearest La (at first 3.59 Å away) move about 0.1 Å outwards, its 8 nearest O (at first 3.88 Å away) move by under 0.05 Å on average, and its 4 nearest Te (at first 4.13 Å away) move about 0.3 Å inwards. At a charge of +1, with one unpaired electron, its 8 nearest La (at first 3.59 Å away) move about 0.05 Å outwards, its 8 nearest O (at first 3.88 Å away) move by under 0.05 Å on average, and its 4 nearest Te (at first 4.13 Å away) move about 0.2 Å inwards. At a charge of 0, its 8 nearest La (at first 3.59 Å away) move by under 0.05 Å on average, its 8 nearest O (at first 3.88 Å away) move by under 0.05 Å on average, and its 4 nearest Te (at first 4.13 Å away) move about 0.1 Å inwards.", "At a charge of +1 the defect can capture a hole from the valence-band top, which frees 1.62 eV. The atoms then move, by 3.6 amu^½ Å in mass-weighted distance, and give 0.41 eV to phonons, so the emission peaks at 1.21 eV. Of that relaxation, 0.20 eV is the correction for the cell's size, mostly for the ions' polarisation beyond it. The motion and its forces are only those within the cell. By the forces that set off that motion, the phonons' mean energy is 31 meV, and so the Huang–Rhys factor is 13. That makes the band 0.26 eV wide at half its height in the cold, and 0.36 eV at 300 K. The two states' parabolas cross 0.90 eV up, which is the classical barrier to capture without light. Any error in HSE06's gap passes into these energies. Stiff modes rule the phonons' mean energy, so the Huang–Rhys factor is a lower bound. In our tests in GaN, this method's emission peaks were 0.15 to 0.9 eV too low.", "Much of the conduction-band bottom lies on La, whose 4f levels r²SCAN misplaces, so the defect's levels are less sure than usual. No run was made at a negative charge, since the search stops where PBEsol shows no level of the defect's own for more electrons, so such a state isn't ruled out.", "O₂ is taken as no richer than at 1000 K and 1 bar, and all else is at 0 K. With the Fermi level less than 2.11 eV above the valence-band top its energy is below zero, so it would form until it had pushed the Fermi level back.", "HSE06 often makes so wide a gap too narrow, by a few tenths of an eV or, in the widest, by over 2 eV, so levels may lie further from one edge or both than is given, and one just inside the true gap may be missed. The edges' error also passes into the formation energies of charged states, and of those with a shallow or localised carrier."]}, "run_times": {"this_property": ["Our DFT code, r²SCAN single point (5 atoms, 100 k-points): 5 s on 4 vCPUs (AMD EPYC).", "Our DFT code, HSE06 single point with band energies (5 atoms, 147 k-points, bands at 4 k-points): 54 s on 16 vCPUs (AMD EPYC).", "Our DFT code, r²SCAN single point with band energies (5 atoms, 147 k-points, bands at 4 k-points): 6 s on 4 vCPUs (AMD EPYC).", "Our DFT code, r²SCAN DFPT Γ-point phonons, permittivity and Born charges with their ground state (5 atoms, 147 k-points, further k-points of its own for the field's response): 46 s on 4 vCPUs (AMD EPYC).", "pydefect, finite-size charge corrections, 8 runs: 2 to 3 s each on 4 vCPUs (Intel Xeon), summing to 17 s.", "Its runs, timed or not, include those on the perfect crystal, and any on an element, but not those behind its hull of competing phases."]}}